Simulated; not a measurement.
{"formula": "Rb2Zn3BeF12", "space_group": "R-3m", "property": "plasma frequency and Fermi velocity", "method": {"name": "r²SCAN", "program": "The DFT code and BoltzTraP2 26.3.1", "known_error": "In our tests on 28 metals, its plasma frequencies missed the measured ones by 13% in the median and were mostly too high, most of all in the magnets Fe and FeSn, at 1.7 and 2.6 times the measured."}, "notes": ["BoltzTraP2 interpolated the bands from 670 irreducible k-points. The sums over the Fermi surface are at 300 K, without spin–orbit coupling. The plasma frequency is Drude's, unscreened. All electrons are taken to have one mean free path λ, which isn't calculated. Correlations that make electrons heavier are left out.", "These are the figures of the magnetic order that is given, and can change much with that order.", "The remaining notes are on the crystal's structure and ground state.", "Without a U, r²SCAN can turn an insulating oxide or halide with moments into a metal.", "r²SCAN can give a metal moments that are too large, or that the real one lacks, and can choose the wrong order."], "structure": {"cell": {"a": 7.159, "c": 16.577}, "sites": [["Rb", "6c", 0, 0, 0.365], ["Zn", "9d", 0.5, 0, 0.5], ["Be", "3a", 0, 0, 0], ["F", "18h", 0.1178, 0.8822, 0.9429], ["F", "18h", 0.1312, 0.8688, 0.1997]], "relaxed_in": "r²SCAN", "starting_structure": "a calculated one from the Alexandria database"}, "values": {"plasma_frequency_eV": 1.28, "rms_fermi_velocity_1e5_m_per_s": 1.82, "resistivity_times_mean_free_path_1e-16_ohm_m2": 59.0, "lowest_plasma_frequency_eV": 1.27, "highest_plasma_frequency_eV": 1.3, "resistivity_times_mean_free_path_along_best_axis_1e-16_ohm_m2": 54.2, "resistivity_times_mean_free_path_along_worst_axis_1e-16_ohm_m2": 61.7, "spin_polarisation_of_current_percent": -100}, "ground_state": {"method": "r²SCAN", "program": "dft", "energy_above_hull_meV_per_atom": 59, "magnetic_order": "ferromagnetic"}, "notes_on_the_results": {"notes": ["The plasma frequency is 1.27 eV in the ab plane and 1.30 along c, with a root mean square of 1.28.", "The resistivity times λ is 61.7 × 10⁻¹⁶ Ω m² in the ab plane and 54.2 along c, with a harmonic mean of 59.0.", "The mean plasma frequency is 0.00 eV for the majority spin and 1.28 eV for the minority spin, which add in squares. In these sums the two spins have 0.00 and 0.26 states per eV and atom. With one relaxation time, the current's spin polarisation is 100%, in favour of the minority spin.", "The remaining notes are on the crystal's structure and ground state.", "The ground state's Fermi level lies about 0.4 eV below a gap of about 6.0 eV, with 2 holes between them for every 18 atoms."]}, "run_times": {"this_property": ["r²SCAN single point with band energies, 8 runs (18 atoms, 484 k-points, spin-polarised): from 15 s (bands at 44 k-points) to 72 s (bands at 320 k-points) on 16 vCPUs (Intel Xeon), summing to 6.2 min.", "BoltzTraP2, band interpolation and Boltzmann transport, 4 runs (18 atoms, 8 bands): from 3 s (44 irreducible k-points) to 5 s (670 irreducible k-points) on 4 vCPUs (Intel Xeon), summing to 15 s.", "Together these used 1.7 vCPU-hours."]}}